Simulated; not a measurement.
{"formula": "K2PdCl4", "space_group": "P4/mmm", "property": "lattice thermal conductivity", "of": {"temperature_K": 300}, "method": {"name": "the phonons' Boltzmann equation with three-phonon, four-phonon and isotope scattering, and wave-like tunnelling between branches, on forces from r²SCAN+rVV10", "program": "The DFT code, phono3py 4.13 and FourPhonon 1.3, with our own scripts for the force constants", "known_error": "In our test of r²SCAN near 300 K on 7 crystals with such strongly damped phonons, it was typically a factor of 1.4 from the measured value, and mostly too low."}, "notes": ["The conductivity is a mean over directions, for the perfect lattice as it is at 0 K, whether or not that survives to this temperature.", "The force constants were fitted to the forces in 98 randomly displaced supercells, with Born charges found by perturbation theory with r²SCAN.", "The strongest bonds set the cubic forces' share, which says little of a loosely held atom.", "The carriers' medians are weighted by the heat that each mode carries, and that of the free path needn't be the product of the other two. These medians follow whichever modes still carry the heat, so more scattering can raise them.", "Branches are counted from the lowest at each wavevector.", "The phonons' mesh has 1,377 wavevectors, and a listed mode's share of the heat is that of all its equivalent wavevectors together. The modes nearest Γ also stand for the longer waves that the mesh misses, so their shares, and those of the lowest frequencies, depend on the mesh.", "Tunnelling between branches is in the conductivity, and is left out of the shares of the heat and of the medians.", "Wavevectors q are in the reciprocal axes of the conventional cell.", "The remaining notes are on the crystal's structure and ground state.", "In our tests on compounds of Rh, Ir, Pd, Pt or Au with oxygen or a halogen, the gap in r²SCAN+rVV10 was typically 30 to 50% narrower than HSE06's, which may itself be too wide."], "caution": "Some of these results are doubtful; see the notes after them.", "structure": {"cell": {"a": 7.002, "c": 4.008}, "sites": [["K", "2e", 0, 0.5, 0.5], ["Pd", "1a", 0, 0, 0], ["Cl", "4j", 0.2339, 0.2339, 0]], "relaxed_in": "r²SCAN+rVV10", "starting_structure": "a measured one from the Crystallography Open Database"}, "values": {"conductivity_W_per_m_K": 0.96, "conductivity_by_axis_W_per_m_K": {"a": 0.99, "b": 0.99, "c": 0.89}, "isotopically_pure_conductivity_W_per_m_K": 0.97, "conductivity_in_100_nm_grains_W_per_m_K": 0.79, "conductivity_by_axis_within_one_100_nm_grain_W_per_m_K": {"a": 0.83, "b": 0.83, "c": 0.72}, "frequency_below_which_heat_is_carried_in_100_nm_grains_cm-1": {"50%": 41, "90%": 122}, "percent_of_heat_by_the_lowest_three_branches_in_100_nm_grains": 73, "lattice_thermal_diffusivity_mm2_per_s": 0.69, "isochoric_heat_capacity_MJ_per_m3_K": 1.39, "heat_carriers": {"median_free_path_nm": 9.4, "median_speed_km_per_s": 1.7, "median_lifetime_ps": 5.5, "percent_of_heat_capacity_that_carries_half_the_heat": 1.4}, "frequency_below_which_heat_is_carried_cm-1": {"50%": 37, "90%": 111}, "percent_of_heat_by_frequency_cm-1": {"0 to 20": 26, "20 to 40": 30, "40 to 60": 21, "60 to 80": 7, "80 to 100": 4, "100 to 120": 4, "120 to 140": 4, "over 140": 4}, "percent_of_heat_by_branch": {"1": 19, "2": 29, "3": 30, "4": 3, "5": 3, "6": 3, "7 to 21": 12}, "modes_that_carry_the_most_heat": [{"branch": 3, "at": "q = (1/9, 0, 0)", "equivalent_wavevectors": 4, "frequency_cm-1": 19, "speed_km_per_s": 3.5, "lifetime_ps": 36, "percent_of_heat": 6.1}, {"branch": 2, "at": "q = (1/9, 0, 1/17)", "equivalent_wavevectors": 8, "frequency_cm-1": 14, "speed_km_per_s": 1.9, "lifetime_ps": 59, "percent_of_heat": 5.0}, {"branch": 3, "at": "q = (0, 0, 1/17)", "equivalent_wavevectors": 2, "frequency_cm-1": 15, "speed_km_per_s": 3.1, "lifetime_ps": 64, "percent_of_heat": 3.8}, {"branch": 2, "at": "q = (1/9, 1/9, 0)", "equivalent_wavevectors": 4, "frequency_cm-1": 17, "speed_km_per_s": 2.2, "lifetime_ps": 39, "percent_of_heat": 2.3}, {"branch": 3, "at": "q = (1/9, 0, 1/17)", "equivalent_wavevectors": 8, "frequency_cm-1": 24, "speed_km_per_s": 3.2, "lifetime_ps": 9.1, "percent_of_heat": 2.2}, {"branch": 2, "at": "q = (1/9, 1/9, 1/17)", "equivalent_wavevectors": 8, "frequency_cm-1": 19, "speed_km_per_s": 2.1, "lifetime_ps": 16, "percent_of_heat": 1.5}, {"branch": 3, "at": "q = (1/9, 1/9, 0)", "equivalent_wavevectors": 4, "frequency_cm-1": 24, "speed_km_per_s": 3.1, "lifetime_ps": 13, "percent_of_heat": 1.4}, {"branch": 3, "at": "q = (2/9, 1/9, 1/17)", "equivalent_wavevectors": 16, "frequency_cm-1": 41, "speed_km_per_s": 2.7, "lifetime_ps": 5.2, "percent_of_heat": 1.4}], "heat_capacity_weighted_anharmonic_linewidth_percent_of_frequency": 5.4, "cubic_forces_at_classical_thermal_displacements_percent_of_harmonic": 24, "four_phonon_percent_of_heat_carrying_phonons_scattering": 13, "tunnelling_percent_of_conductivity": 12}, "ground_state": {"method": "r²SCAN+rVV10", "program": "dft", "energy_above_hull_meV_per_atom": 0, "magnetic_order": "none"}, "notes_on_the_results": {"notes": ["The conductivity would be 15% higher without four-phonon scattering, and unchanged in the relaxation-time approximation.", "Our own correction for the longest sound waves, which phono3py's mesh samples poorly, gives 10% of the conductivity.", "The grains' walls are taken to scatter every phonon. The conductivity in grains includes 0.12 W/(m K) of tunnelling, which was calculated again with the walls' scattering added to the modes' widths. The values by axis within one grain include tunnelling.", "Tunnelling isn't calculated again for the mean values without four-phonon scattering and with one isotope of each element, but is held at 0.12 W/(m K).", "By the fitted force constants, the lowest optical mode at Γ is 87 cm⁻¹, moving the atoms mostly along c, with 100% of its kinetic energy on Cl; and the lowest mode of the waves that double the cell, at X, is 33 cm⁻¹, moving the atoms mostly perpendicular to c, with 47% of its kinetic energy on Cl, 43% on Pd and 10% on K. Under 40 cm⁻¹ the fit can be off by tens of cm⁻¹, and can hide a weak instability. A mode can be low because its atoms are heavy, so these shares needn't show which atom is held most loosely.", "At 300 K its phonons are strongly damped. Heat then also shifts their frequencies, which is left out, and can change the value by a third or more.", "A separate calculation of its harmonic spectrum, by frozen waves, found no imaginary mode at its own wavevectors."]}, "run_times": {"this_property": ["Drawing of randomly displaced supercells: 1 s on 4 vCPUs (AMD EPYC).", "r²SCAN+rVV10 single point, 56 runs: from 6 s (35 atoms, 6 k-points) to 27 s (35 atoms, 3×3×3 k-mesh) on 16 vCPUs (AMD EPYC), summing to 12 min.", "r²SCAN+rVV10 single point, 46 runs: from 12 s (21 atoms, 2×2×2 k-mesh) to 22 s (28 atoms, 2×2×2 k-mesh) on 4 vCPUs (AMD EPYC), summing to 13 min.", "r²SCAN DFPT permittivity and Born charges with their ground state (7 atoms, 72 k-points, further k-points of its own for the field's response): 20 s on 4 vCPUs (AMD EPYC).", "phono3py and FourPhonon, phonon Boltzmann transport with three-phonon scattering and randomly sampled four-phonon processes, after a fit of force constants to given forces (7 atoms, 1,377 three-phonon q-points): 2.4 min on 16 vCPUs (Intel Xeon).", "Together these used 4.6 vCPU-hours."]}}